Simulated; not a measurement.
{"formula": "ZrTi2Ga", "space_group": "P4/mmm", "property": "plasma frequency and Fermi velocity", "method": {"name": "r²SCAN", "program": "The DFT code and BoltzTraP2 26.3.1", "known_error": "In our tests on 28 metals, its plasma frequencies missed the measured ones by 13% in the median and were mostly too high, most of all in the magnets Fe and FeSn, at 1.7 and 2.6 times the measured."}, "notes": ["BoltzTraP2 interpolated the bands from 354 irreducible k-points. The sums over the Fermi surface are at 300 K, without spin–orbit coupling. The plasma frequency is Drude's, unscreened. All electrons are taken to have one mean free path λ, which isn't calculated. Correlations that make electrons heavier are left out.", "These are the figures of the magnetic order that is given, and can change much with that order.", "The remaining notes are on the crystal's structure and ground state.", "r²SCAN can give a metal moments that are too large, or that the real one lacks, and can choose the wrong order."], "values": {"plasma_frequency_eV": 2.32, "rms_fermi_velocity_1e5_m_per_s": 2.68, "resistivity_times_mean_free_path_1e-16_ohm_m2": 26.5, "lowest_plasma_frequency_eV": 2.04, "highest_plasma_frequency_eV": 2.44, "resistivity_times_mean_free_path_along_best_axis_1e-16_ohm_m2": 24.0, "resistivity_times_mean_free_path_along_worst_axis_1e-16_ohm_m2": 33.5}, "structure": {"cell": {"a": 4.128, "c": 4.205}, "sites": [["Zr", "1a", 0, 0, 0], ["Ti", "2e", 0, 0.5, 0.5], ["Ga", "1c", 0.5, 0.5, 0]], "relaxed_in": "r²SCAN", "starting_structure": "a calculated one from the Alexandria database"}, "ground_state": {"method": "r²SCAN", "program": "dft", "energy_above_hull_meV_per_atom": 75, "magnetic_order": "antiferromagnetic"}, "notes_on_the_results": {"notes": ["The plasma frequency is 2.44 eV in the ab plane and 2.04 along c, with a root mean square of 2.32. On their own k-mesh, these sums have 0.51 states per eV and atom at the Fermi level.", "The resistivity times λ is 24.0 × 10⁻¹⁶ Ω m² in the ab plane and 33.5 along c, with a harmonic mean of 26.5."]}, "run_times": {"this_property": ["r²SCAN single point with band energies, 5 runs (8 atoms, 1,568 k-points, spin-polarised): from 23 s (bands at 65 k-points) to 39 s (bands at 320 k-points) on 16 vCPUs (AMD EPYC), summing to 2.6 min.", "BoltzTraP2, band interpolation and Boltzmann transport, 3 runs (8 atoms, 14 bands): from 5 s (65 irreducible k-points) to 7 s (354 irreducible k-points) on 4 vCPUs (AMD EPYC), summing to 17 s.", "Together these used 42 vCPU-minutes."]}}